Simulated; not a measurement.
{"formula": "Fr3AuCl2", "space_group": "Immm", "property": "refractive index and optical absorption", "method": {"name": "r²SCAN+rVV10 by independent particles, moved to HSE06's gap, without excitons, local fields, phonons or spin–orbit coupling", "program": "dft", "known_error": "In our tests on 54 crystals with direct gaps over 1.2 eV, it missed the refractive index measured below the gap by 3% on average, while Abbe numbers were about a quarter too high, and absorption near the edge was often only half the measured."}, "notes": ["If p, d or f levels of Au form a band edge, spin–orbit coupling mixes them, which can shrink the spread between polarisations.", "The onsets share the error of HSE06's gap. In our tests on 150 semiconductors to which it gave 1 to 4 eV, HSE06 missed the measured gap by 0.3 eV on average, and was up to about 1 eV too narrow in ionic ones.", "Coordinates of k are in the reciprocal axes of the conventional cell.", "The remaining notes are on the crystal's structure and ground state.", "Nearly all the compounds of Fr from which the hull is built are copies of like elements' compounds, so a missing competing phase is likelier than usual.", "In our tests on compounds of Rh, Ir, Pd, Pt or Au with oxygen or a halogen, the gap in r²SCAN+rVV10 was typically 30 to 50% narrower than HSE06's, which may itself be too wide.", "With spin–orbit coupling a gap in r²SCAN+rVV10 is usually too narrow, so it needn't be nearer the real one than the gap without."], "caution": "Some of these results are doubtful; see the notes after them.", "structure": {"cell": {"a": 5.016, "b": 7.105, "c": 15.156}, "sites": [["Fr", "2a", 0, 0, 0], ["Fr", "4i", 0, 0, 0.3278], ["Au", "2d", 0.5, 0, 0.5], ["Cl", "4j", 0.5, 0, 0.1651]], "relaxed_in": "r²SCAN+rVV10", "starting_structure": "a guess, made by putting other elements into another crystal's structure, with its cell estimated from like compounds, by learned potentials and a fit to DFT's volumes"}, "values": {"refractive_index_at_long_wavelengths": 1.84, "electronic_permittivity": 3.38, "refractive_index_at_589_nm": 1.92, "refractive_index_at_589_nm_by_polarisation": {"along a": 1.9, "along b": 1.95, "along c": 1.9}, "birefringence_at_long_wavelengths": 0.035, "birefringence_at_589_nm": 0.059, "abbe_number": 13, "onset_of_direct_absorption_at_1_per_μm_eV": 3.58, "onset_above_band_gap_eV": 0.17, "onset_of_direct_absorption_at_10_per_μm_eV": 3.75, "direct_absorption_at_589_nm_per_μm": 0, "efficiency_of_an_ideal_solar_cell_0.5_μm_thick_by_direct_absorption_percent": 0.9}, "ground_state": {"method": "r²SCAN+rVV10", "program": "dft", "energy_above_hull_meV_per_atom": 70, "magnetic_order": "none"}, "notes_on_the_results": {"notes": ["Every transition is moved up by 0.29 eV, which makes the least direct gap 3.58 eV, as in HSE06. The band gap in HSE06 is 3.41 eV, and without phonons nothing is absorbed between the two.", "The transition across r²SCAN+rVV10's least direct gap, at the zone-boundary point k = (0.5, 0.5, 0), is allowed: its Kane energy 2|p|²/m is 1.32 eV, as a mean over polarisations (3.9 along a, 0.06 along b and 0.00 along c).", "Some polarisation reaches 1 per μm at 3.58 eV, and at 3.71 eV all of them do, a spread of 0.13 eV. By axis, it is first reached at 3.58 eV along a, 3.68 eV along b and 3.71 eV along c.", "Up to 11 eV, the mean ε₂, smoothed by 0.1 eV, has peaks of 3.6 at 4.0 eV, 2.5 at 5.3 eV, 2.0 at 8.5 eV and 3.4 at 10.5 eV.", "Spin–orbit coupling, which is left out, narrows the least direct gap by 0.13 eV, and may move the onsets by as much."]}, "run_times": {"this_property": ["HSE06 single point with band energies (6 atoms, 32 k-points, bands at 3 k-points): 28 s on 16 vCPUs (Intel Xeon).", "r²SCAN+rVV10 single point with independent-particle optics, 2 runs (6 atoms, 64 k-points): 43 s (1 k-point for the optics, 18 empty bands) and 4.0 min (45 empty bands, k·p interpolation between the k-points) on 4 vCPUs (Intel Xeon).", "Together these used 26 vCPU-minutes."]}}